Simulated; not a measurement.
{"formula": "Y5MgGa4", "space_group": "P4/mmm", "property": "optical response and colour of a metal", "method": {"name": "r²SCAN", "program": "dft", "known_error": "In our tests on 21 metals, its reflectance near 633 nm missed the measured one by 4 percentage points in the median, but by 19 to 28 in copper, TiN and AuAl₂, and in an earlier test by 38 in VN."}, "notes": ["The spectrum is that of independent particles, without local fields or spin–orbit coupling. The free electrons' damping isn't calculated, but taken as 0.1 eV. The transitions between bands are smeared by 0.1 eV, and their lifetimes, which would smooth peaks and dips, are left out.", "A reflectance is a flat surface's at normal incidence, and the colour is that of its mirror reflection in daylight. They and ε are means over polarisations. The film is free-standing and has that mean ε, and the sunlight is AM1.5G. The sphere is far smaller than the wavelength, and a value for a range is a mean over photon energy.", "The lowest plasmon is taken as the first energy at which ε₁ rises through zero with an ε₂ under 2, or under 5 if that zero is sharp. The strongest peak of energy loss can lie far higher. Over 8 eV ε₁ often grazes zero, so the plasmon can be many eV wide, and another zero could have counted. Its energy hasn't been tested against measurement."], "structure": {"cell": {"a": 3.604, "c": 18.156}, "sites": [["Y", "1a", 0, 0, 0], ["Y", "2g", 0, 0, 0.1944], ["Y", "2g", 0, 0, 0.388], ["Mg", "1d", 0.5, 0.5, 0.5], ["Ga", "2h", 0.5, 0.5, 0.0972], ["Ga", "2h", 0.5, 0.5, 0.2947]], "relaxed_in": "r²SCAN", "starting_structure": "a guess, made by putting other elements into a known structure and scaling its cell"}, "values": {"unscreened_plasma_energy_of_free_electrons_eV": 3.14, "least_unscreened_plasma_energy_over_polarisations_eV": 2.42, "polarisation_of_plasmon_and_onset": "across c", "lowest_plasmon_eV": 13.35, "interband_onset_eV": null, "reflectance_percent": {"450 nm": 62, "550 nm": 61, "633 nm": 62, "650 nm": 61}, "permittivity_at_633_nm": {"ε1": -3.7, "ε2": 28}, "interband_ε2": {"0.5 eV": 17, "0.75 eV": 18, "1 eV": 30, "1.25 eV": 46, "1.5 eV": 39, "2 eV": 28, "3 eV": 11, "5 eV": 5.5}, "plasmonic_quality_−ε1/ε2_at_633_nm": 0.13, "colour_CIELAB": {"L*": 83, "a*": 0, "b*": -1, "C*": 1}, "sunlight_absorbed_by_an_opaque_piece_percent": 39, "daylight_through_a_10_nm_film_percent": 17, "width_of_hyperbolic_range_eV": 0.0, "absorption_of_a_small_sphere_in_water_um2_per_um3": {"400 to 700 nm": 14, "700 to 1350 nm": 3.2}, "mean_interband_ε2_from_800_to_2500_nm": 31}, "ground_state": {"method": "r²SCAN", "program": "dft", "energy_above_hull_meV_per_atom": 109, "magnetic_order": "none"}, "notes_on_the_results": {"notes": ["The free electrons' plasma energy is 3.14 eV (3.4 across c and 2.4 along c). The plasmon is given for light polarised across c, where the crystal conducts best. That polarisation's ε₁ first rises through zero at 0.60 eV, but with an ε₂ of 21 that is too damped to count as a plasmon. The lowest zero that is sharp, or has little loss, is the plasmon at 13.35 eV.", "Up to 8 eV, the mean ε₂ of the transitions between bands has local peaks of 45 at 1.3 eV and 6.4 at 6.2 eV. For light polarised across c, the ε₂ of the transitions between bands is already over 1 at 0.3 eV, the lowest energy that is looked at, so no onset is given. A clear window, in which it stays under 1 just above the plasmon, is looked for only where the plasmon lies under 5 eV.", "The absorption of a small sphere of it in water has no strong, clear peak between 0.5 and 5 eV, but rises to 90 μm² per μm³ by 5 eV. The sphere's plasmon needs ε₁ near −3.5 and a small ε₂.", "From 0.50 eV to 0.60 eV, ε₁ is negative for one polarisation and positive for another. But to count as hyperbolic it has to be larger in size than ε₂ in both, and no such range is 0.05 eV wide. Within that stretch it comes nearest at 0.54 eV, where ε is −8.1 + 23i across c and 6.4 + 22i along c."]}, "run_times": {"this_property": ["r²SCAN single point with independent-particle optics (10 atoms, 288 k-points, 154 bands, k·p interpolation between the k-points): 1.8 min on 4 vCPUs (AMD EPYC)."]}}